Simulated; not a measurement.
{"formula": "Ni2AlO2(BO3)", "space_group": "Pbam", "property": "electric field gradients and quadrupole couplings", "method": {"name": "r²SCAN+U (U = 2.4 eV on Ni)", "program": "our DFT code", "known_error": "In our tests on 74 crystals, none a known magnet or with a U, 83 quadrupole couplings lay typically 10% from the measured ones, but small ones can be far off, and in four salts with nearly degenerate d orbitals Fe's Mössbauer splittings were mostly 1.6 to 3 times too large."}, "notes": ["The gradients are for atoms at rest. Vzz is the tensor's principal value of largest size. A coupling is the size of eQVzz/h, for the isotope's tabulated quadrupole moment Q (Stone, IAEA, INDC(NDS)-0833, 2021). A site's number counts its element's sites in the structure's order.", "The gradients are those of the magnetic state, whose order, uneven filling of the orbitals or slight distortion can give a site a gradient or an asymmetry that the structure's symmetry forbids. Where it makes a site's atoms differ, the largest is given. An NQR line leaves out the hyperfine field of that order, which would split it.", "The remaining notes are on the crystal's structure and ground state.", "In our tests on oxides of divalent Mn or Ni, the gap in r²SCAN with a U was mostly too narrow, by up to 1.8 eV.", "r²SCAN+U can choose the wrong magnetic order, or give one to a crystal that really has none."], "caution": "Some of these results are doubtful; see the notes after them.", "structure": {"cell": {"a": 9.232, "b": 12.014, "c": 2.891}, "sites": [["Ni", "2a", 0, 0, 0], ["Ni", "2d", 0, 0.5, 0.5], ["Ni", "4g", 0.0041, 0.2799, 0], ["Al", "4h", 0.2384, 0.8857, 0.5], ["B", "4h", 0.2328, 0.139, 0.5], ["O", "4g", 0.1147, 0.8569, 0], ["O", "4g", 0.1278, 0.4215, 0], ["O", "4h", 0.1192, 0.6402, 0.5], ["O", "4h", 0.1573, 0.0394, 0.5], ["O", "4h", 0.1611, 0.2397, 0.5]], "relaxed_in": "r²SCAN+U (U = 2.4 eV on Ni)", "starting_structure": "a calculated one from the Materials Project"}, "values": {"sites": {"Ni1": {"Vzz_1e21_V_per_m2": -6.57, "asymmetry": 0.01, "isotope": "61Ni", "quadrupole_coupling_size_MHz": 25.7, "highest_NQR_line_MHz": 12.9}, "Ni2": {"Vzz_1e21_V_per_m2": -3.66, "asymmetry": 0.1, "isotope": "61Ni", "quadrupole_coupling_size_MHz": 14.3, "highest_NQR_line_MHz": 7.17}, "Ni3": {"Vzz_1e21_V_per_m2": -6.52, "asymmetry": 0.03, "isotope": "61Ni", "quadrupole_coupling_size_MHz": 25.5, "highest_NQR_line_MHz": 12.8}, "Al": {"Vzz_1e21_V_per_m2": 2.03, "asymmetry": 0.83, "Vzz_axis": "towards a neighbouring O", "isotope": "27Al", "quadrupole_coupling_size_MHz": 7.2, "highest_NQR_line_MHz": 1.96}, "B": {"Vzz_1e21_V_per_m2": 2.66, "asymmetry": 0.05, "isotope": "11B", "quadrupole_coupling_size_MHz": 2.61, "highest_NQR_line_MHz": 1.31}, "O1": {"Vzz_1e21_V_per_m2": 0.54, "asymmetry": 0.73, "isotope": "17O", "quadrupole_coupling_size_MHz": 0.331, "highest_NQR_line_MHz": 0.092}, "O2": {"Vzz_1e21_V_per_m2": 3.59, "asymmetry": 0.88, "isotope": "17O", "quadrupole_coupling_size_MHz": 2.22, "highest_NQR_line_MHz": 0.599}, "O3": {"Vzz_1e21_V_per_m2": 5.63, "asymmetry": 0.67, "isotope": "17O", "quadrupole_coupling_size_MHz": 3.49, "highest_NQR_line_MHz": 0.975}, "O4": {"Vzz_1e21_V_per_m2": 6.07, "asymmetry": 0.43, "isotope": "17O", "quadrupole_coupling_size_MHz": 3.76, "highest_NQR_line_MHz": 1.09}, "O5": {"Vzz_1e21_V_per_m2": 5.31, "asymmetry": 0.35, "isotope": "17O", "quadrupole_coupling_size_MHz": 3.29, "highest_NQR_line_MHz": 0.964}}}, "ground_state": {"method": "r²SCAN+U", "program": "our DFT code", "energy_above_hull_meV_per_atom": 0, "magnetic_order": "antiferromagnetic"}, "notes_on_the_results": {"notes": ["By Löwdin's projections, Al's p orbital along the axis of Vzz holds 0.42 electrons, and the two across it 0.44 each on average. These counts move charge from anions to cations, so they compare only between sites with like neighbours, and to about 0.03 electron. In our tests an imbalance of under 0.2 electron followed the gradient poorly.", "The gradient at Ni1, Ni2 and Ni3 is less sure than the known error says. In our repeats of gradients over 0.3 × 10²¹ V/m² that passed our other checks, our DFT code's and VASP's sizes differed by over a quarter at 17 of 48 sites of Ni and 12 of 44 of Ir, against 4% of all others.", "Where the asymmetry is near 1, Vzz's sign and axis say little."]}, "run_times": {"this_property": ["Our DFT code, r²SCAN+U single point with electric field gradients (36 atoms, 120 k-points, spin-polarised): 62 s on 16 vCPUs (AMD EPYC).", "Our DFT code, r²SCAN+U single point (36 atoms, 120 k-points, spin-polarised): 68 s on 16 vCPUs (AMD EPYC).", "Together these used 35 vCPU-minutes."]}}